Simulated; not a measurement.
{"formula": "Gd2Au", "space_group": "Pnma", "property": "magnetic ground state among collinear orders", "method": {"name": "r²SCAN", "program": "dft", "known_error": "On compounds whose moments are Gd's in our tests, it told rightly whether a magnet has a net moment or is an antiferromagnet in 74 of 88, and gave a net moment to 14 of the 68 antiferromagnets. Its competing phases and elements may have used one too. Put on one zero, their energies agreed within 0.13 meV per atom in nine of ten, but about one magnetic run in fifty ended in another state."}, "notes": ["The moments are spins alone, and a site's is that within a sphere whose radius is about 0.4 of its atom's shortest bond.", "A label such as Gd1 counts that element's sites, in the structure's order.", "The values with spin–orbit coupling rest on a further run, with no atom moved and the spins started along c. All the others leave it out.", "r²SCAN can choose the wrong magnetic order in a metal."], "caution": "Some of these results are doubtful; see the notes after them.", "structure": {"cell": {"a": 7.187, "b": 4.973, "c": 9.087}, "sites": [["Gd", "4c", 0.0127, 0.25, 0.1744], ["Gd", "4c", 0.1464, 0.25, 0.5828], ["Au", "4c", 0.2385, 0.25, 0.9002]], "relaxed_in": "r²SCAN", "starting_structure": "a calculated one from the Open Quantum Materials Database"}, "values": {"magnetic_order": "antiferromagnetic", "kind_of_order_is_decided_in_this_method": true, "net_moment_μB_per_formula_unit": 0.0, "site_moments_μB": {"Gd1": [7.2, -7.2], "Gd2": [7.21, -7.21]}, "with_spin_orbit": {"sizes_of_spin_moments_μB": {"Gd": 7.17}}, "without_it_on_the_same_k_points": {"sizes_of_spin_moments_μB": {"Gd": 7.2}}, "list_of_orders": [{"order": "the ground state's order (spins opposed in all of the Gd1–Gd2 pairs at 3.47 Å, half at 3.53 Å, none at 3.81 Å and all of the Gd2–Gd2 pairs at 4.72 Å)", "energy_meV_per_magnetic_atom": -23}, {"order": "spins opposed in all of the Gd1–Gd2 pairs at 3.47 Å, none at 3.53 Å, all at 3.81 Å and none of the Gd2–Gd2 pairs at 4.72 Å", "energy_meV_per_magnetic_atom": -19.2}, {"order": "spins opposed in all of the Gd1–Gd2 pairs at 3.47 Å, half at 3.53 Å, all at 3.81 Å and none of the Gd2–Gd2 pairs at 4.72 Å", "energy_meV_per_magnetic_atom": -17.4}, {"order": "parallel spins", "energy_meV_per_magnetic_atom": 0}]}, "ground_state": {"method": "r²SCAN", "program": "dft", "energy_above_hull_meV_per_atom": 0}, "notes_on_the_results": {"notes": ["By their coarse meshes of k-points, the list's energies can be several meV off.", "Spins are opposed in 2/3 of the Gd1–Gd2 pairs at 3.52 Å and in half of the Gd2–Gd2 pairs at 3.59 Å.", "This is the lowest state found from 53 collinear starts. The list's distances and energies, per Gd, are from rougher runs with fewer k-points, on the structure relaxed from parallel spins. With the two compared states relaxed and with the full k-points, this state lies 27 meV per Gd below parallel spins. The list leaves out further states, from −16.1 up.", "In its magnetic order, a distortion strains the crystal by up to 0.3% and shifts atoms by up to 0.05 Å, which is averaged out in the structure that is given."]}}